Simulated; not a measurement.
{"formula": "InSnMoO6", "space_group": "P4_2nm", "property": "lattice thermal conductivity", "of": {"temperature_K": 300}, "method": {"name": "the phonons' Boltzmann equation with three-phonon, four-phonon and isotope scattering but none by spins, and wave-like tunnelling between branches, on forces from r²SCAN+U", "program": "The DFT code, phono3py 4.13 and FourPhonon 1.3, with our own scripts for the force constants", "known_error": "In our test of r²SCAN near 300 K on 44 crystals that are bonded in three dimensions, it lay typically 13% above single crystals' measured values and 50% above polycrystals', and one in ten was off by a factor of 2. None of those was a metal or a magnet, or held hydrogen."}, "notes": ["The conductivity is a mean over directions, for the perfect lattice as it is at 0 K, whether or not that survives to this temperature.", "The force constants were fitted to the forces in 78 randomly displaced supercells, with Born charges found by perturbation theory with PBEsol+U, on the crystal as relaxed in that, with a U of 4.38 eV on Mo.", "The forces are those of the antiferromagnetic state that was calculated, at 0 K. Heat that the spins carry is left out, and so is their scattering of phonons. That scattering would lower the lattice's part, above all where the spins are disordered. In our test at 300 K, MnF₂, MnO and MnTe, and NiO and Fe₂O₃ with a U, came out at 0.7 to 1.4 times their measured conductivities, but Cr₂O₃ at 3.4 times.", "The strongest bonds set the cubic forces' share, which says little of a loosely held atom.", "The carriers' medians are weighted by the heat that each mode carries, and that of the free path needn't be the product of the other two. These medians follow whichever modes still carry the heat, so more scattering can raise them.", "Branches are counted from the lowest at each wavevector.", "The phonons' mesh has 405 wavevectors, and a listed mode's share of the heat is that of all its equivalent wavevectors together. The modes nearest Γ also stand for the longer waves that the mesh misses, so their shares, and those of the lowest frequencies, depend on the mesh.", "Tunnelling between branches is in the conductivity, and is left out of the shares of the heat and of the medians.", "The crystal is taken as perfectly ordered, and any mixing of its elements on one kind of site, as in a solid solution, would usually lower the conductivity, and greatly if their masses differ widely.", "The heat capacity and the diffusivity too are the vibrations' alone.", "Wavevectors q are in the reciprocal axes of the conventional cell.", "The values leave out spin–orbit coupling.", "The remaining notes are on the crystal's structure and ground state.", "The gap in r²SCAN+U may be too narrow, but a U on Mo or W can also open a gap in a crystal that is really a metal.", "r²SCAN+U can choose the wrong magnetic order, or give one to a crystal that really has none.", "A U can give moments to a compound with one d electron that really has none, as it does the metal SrVO₃, and VO₂, whose ions really pair."], "values": {"conductivity_W_per_m_K": 17, "conductivity_by_axis_W_per_m_K": {"a": 16, "b": 16, "c": 18}, "isotopically_pure_conductivity_W_per_m_K": 17, "conductivity_in_100_nm_grains_W_per_m_K": 9.4, "conductivity_by_axis_within_one_100_nm_grain_W_per_m_K": {"a": 9.3, "b": 9.3, "c": 9.6}, "frequency_below_which_heat_is_carried_in_100_nm_grains_cm-1": {"50%": 103, "90%": 226}, "percent_of_heat_by_the_lowest_three_branches_in_100_nm_grains": 50, "lattice_thermal_diffusivity_mm2_per_s": 6.4, "isochoric_heat_capacity_MJ_per_m3_K": 2.6, "heat_carriers": {"median_free_path_nm": 60, "median_speed_km_per_s": 3.6, "median_lifetime_ps": 14, "percent_of_heat_capacity_that_carries_half_the_heat": 1.1}, "frequency_below_which_heat_is_carried_cm-1": {"50%": 75, "90%": 190}, "percent_of_heat_by_frequency_cm-1": {"0 to 50": 26, "50 to 75": 24, "75 to 100": 16, "100 to 125": 10, "125 to 150": 8, "150 to 175": 4, "175 to 200": 3, "200 to 225": 3, "225 to 250": 2, "over 250": 4}, "percent_of_heat_by_branch": {"1": 27, "2": 19, "3": 21, "4": 4, "5": 4, "6": 2, "7 to 54": 22}, "modes_that_carry_the_most_heat": [{"branch": 3, "at": "q = (1/9, 0, 1/5)", "equivalent_wavevectors": 8, "frequency_cm-1": 74, "speed_km_per_s": 7.0, "lifetime_ps": 29, "percent_of_heat": 5.2}, {"branch": 3, "at": "q = (1/9, 0, 0)", "equivalent_wavevectors": 4, "frequency_cm-1": 50, "speed_km_per_s": 6.2, "lifetime_ps": 57, "percent_of_heat": 5.0}, {"branch": 1, "at": "q = (1/9, 0, 0)", "equivalent_wavevectors": 4, "frequency_cm-1": 29, "speed_km_per_s": 3.6, "lifetime_ps": 140, "percent_of_heat": 4.3}, {"branch": 1, "at": "q = (1/9, 0, 1/5)", "equivalent_wavevectors": 8, "frequency_cm-1": 37, "speed_km_per_s": 3.5, "lifetime_ps": 87, "percent_of_heat": 3.8}, {"branch": 3, "at": "q = (0, 0, 1/5)", "equivalent_wavevectors": 2, "frequency_cm-1": 54, "speed_km_per_s": 7.8, "lifetime_ps": 65, "percent_of_heat": 3.7}, {"branch": 2, "at": "q = (1/9, 0, 1/5)", "equivalent_wavevectors": 8, "frequency_cm-1": 48, "speed_km_per_s": 4.6, "lifetime_ps": 29, "percent_of_heat": 2.2}, {"branch": 2, "at": "q = (1/9, 0, 0)", "equivalent_wavevectors": 4, "frequency_cm-1": 42, "speed_km_per_s": 5.2, "lifetime_ps": 33, "percent_of_heat": 2.0}, {"branch": 1, "at": "q = (2/9, 1/9, 0)", "equivalent_wavevectors": 8, "frequency_cm-1": 58, "speed_km_per_s": 5.7, "lifetime_ps": 22, "percent_of_heat": 2.0}], "heat_capacity_weighted_anharmonic_linewidth_percent_of_frequency": 1.4, "cubic_forces_at_classical_thermal_displacements_percent_of_harmonic": 14, "four_phonon_percent_of_heat_carrying_phonons_scattering": 4, "tunnelling_percent_of_conductivity": 3}, "structure": {"cell": {"a": 4.729, "c": 9.691}, "sites": [["In", "2a", 0, 0, 0], ["Sn", "2a", 0, 0, 0.3337], ["Mo", "2a", 0, 0, 0.666], ["O", "4c", 0.1852, 0.1852, 0.5061], ["O", "4c", 0.1961, 0.1961, 0.8237], ["O", "4c", 0.2116, 0.2116, 0.1742]], "relaxed_in": "r²SCAN+U (U = 2.7 eV on Mo)", "starting_structure": "a calculated one from the Alexandria database"}, "ground_state": {"method": "r²SCAN+U", "program": "dft", "energy_above_hull_meV_per_atom": 18, "magnetic_order": "antiferromagnetic"}, "notes_on_the_results": {"notes": ["The conductivity would be 4% higher without four-phonon scattering, and unchanged in the relaxation-time approximation.", "Our own correction for the longest sound waves, which phono3py's mesh samples poorly, gives 14% of the conductivity.", "The grains' walls are taken to scatter every phonon. The conductivity in grains includes 0.43 W/(m K) of tunnelling, which was calculated again with the walls' scattering added to the modes' widths. The values by axis within one grain include tunnelling.", "By the fitted force constants, the lowest optical mode at Γ is 98 cm⁻¹, moving the atoms mostly perpendicular to c, with 70% of its kinetic energy on In and 23% on Sn; and the lowest mode of the waves that double the cell, at Z, is 57 cm⁻¹, moving the atoms mostly perpendicular to c, with 39% of its kinetic energy on In, 27% on Sn, 20% on Mo and 13% on O. A mode can be low because its atoms are heavy, so these shares needn't show which atom is held most loosely.", "A separate calculation of its harmonic spectrum, by frozen waves, found no imaginary mode at its own wavevectors."]}, "run_times": {"this_property": ["Drawing of randomly displaced supercells: 2 s on 4 vCPUs (Intel Xeon).", "r²SCAN+U single point, 82 runs (spin-polarised): from 19 s (54 atoms, 12 k-points) to 3.0 min (90 atoms, 3×3×3 k-mesh) on 16 vCPUs, summing to 58 min.", "PBEsol+U single point, 5 runs (18 atoms, spin-polarised): from 10 s (32 k-points, light settings) to 41 s (192 k-points) on 4 vCPUs (AMD EPYC), summing to 1.7 min.", "PBEsol+U search for the lowest filling of the orbitals, 2 runs (18 atoms, 18 k-points, spin-polarised, light settings): 12 to 67 s each on 4 vCPUs (AMD EPYC).", "PBEsol+U relaxation (18 atoms, 75 k-points, spin-polarised, 5 steps): 13 s on 16 vCPUs (AMD EPYC).", "PBEsol+U single point with band energies, 3 runs (18 atoms, 192 k-points, spin-polarised): from 18 s (bands at 20 k-points) to 22 s (bands at 41 k-points) on 16 vCPUs (AMD EPYC), summing to 62 s.", "PBEsol+U DFPT permittivity and Born charges with their ground state (18 atoms, 64 k-points, further k-points of its own for the field's response, spin-polarised): 51 s on 16 vCPUs (Intel Xeon).", "phono3py and FourPhonon, phonon Boltzmann transport with three-phonon scattering and randomly sampled four-phonon processes, after a fit of force constants to given forces (18 atoms, 405 three-phonon q-points): 2.5 min on 16 vCPUs (AMD EPYC).", "Together these used 17 vCPU-hours."]}}